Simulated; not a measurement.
{"fragment": "cyclo[CCHCHCHCH]", "formula": "C5H4", "face": "CoSi₂(110)", "about": "Part of a network of reactions for the thermal atomic layer deposition of CoSi2 on itself. The slab was cut from the crystal at rev-vdW-DF2's lattice (a = 5.349 Å), and is 7.6 Å thick, with its lowest 60% of atoms held and Co and Si outermost. In rev-vdW-DF2 its surface energy is 16% above that of the lowest face that was tried, (111), at chemical potentials midway between those of the film's equilibria with its two neighbouring solids. In rev-vdW-DF2's tests of this slab with Cl, CO and an adatom, a finer k-mesh than the energies' moved an energy of adsorption by up to 0.03 eV (1.8%), a wider cell (where the site was the same) by 0.02 eV (1.3%), and more held layers by 0.03 eV (1.8%), where the percentages are of those energies' mean size.", "method": "Plane-wave PAW DFT. rev-vdW-DF2 made the structures and vibrations, from starts that learned potentials proposed, and r²SCAN+rVV10, optB88-vdW and RPBE are single points on those structures. optB88-vdW is close kin to rev-vdW-DF2, so their agreement shows little, and RPBE has no dispersion, so it binds large fragments too weakly. A star marks what is adsorbed. Each fragment is alone in its cell on a clean face, where a film that grows is crowded and rough. Energies are electronic, with no zero-point energy unless they say so. The slab is Co30Si60, with its lowest 54 atoms held, in a cell of 1.21 nm² by 25 Å, with a dipole correction. Its k-mesh is 2×2 shifted for structures and 3×3 shifted for energies, which are extrapolated from a Gaussian smearing of 0.2 eV. Each energy had a search for lower electronic states. rev-vdW-DF2's also tested for a magnet, and the other methods have spin only where it found one. Free molecules and solids were relaxed in rev-vdW-DF2 too, in cells and meshes of their own, and each method has one cutoff for them and the slab. Atoms count as bonded within 1.22 times the sum of their covalent radii plus 0.1 Å, and hollows of different stacking aren't told apart. Wavenumbers are with the slab held still, so by the reduced mass the stretch of a bond to one of its atoms is too low, by up to about half where that atom is much the lighter.", "search": "The learned potential PET-MAD relaxed 112 starts, which were made by docking it at random sites. It then tried 96 changes to the lowest. Another learned potential relaxed 144 more starts. DFT relaxed 5 of the proposed structures.", "known_errors": ["Against 9 binding energies of H, O and small molecules on Ru, Rh and Ir, derived from measurements, the mean absolute error was 0.33 eV (29% of the mean size) in rev-vdW-DF2, 0.49 (43%) in r²SCAN+rVV10, 0.33 (29%) in optB88-vdW and 0.29 (25%) in RPBE. In rev-vdW-DF2, all of them were too strong. RPBE's error is mostly that of NH₃ and two alkanes, which it binds too weakly or not at all. In rev-vdW-DF2, 7 differences between them of over 0.2 eV (0.61 on average) were 25% off, and 100% had the right sign. So rev-vdW-DF2 missed our pass mark (0.2 eV and 25%, with differences under 50% off and 85% right in sign). Trends between faces are barely tested. No measured case had a halogen, a precursor or a large ligand, or was on Mo or a compound.", "A random 75 early fragments were searched again, about three times as hard and from another seed. In rev-vdW-DF2 that found a state over 0.1 eV lower (3% of a mean formation energy) in 6 of them, by at most 0.8 eV. The larger ones among them had had about 50 to 65 starts on PET-MAD, where later ones have 112."], "first_starts_that_became_something_else_on_PET-MAD": {"cyclo[CCHCCHCH]* + H*": 1}, "formation_energy_eV": {"reaction": "5 CH4(g) → cyclo[CCHCHCHCH]* + 8 H2(g)", "rev-vdW-DF2": 5.53, "r²SCAN+rVV10": 6.15, "optB88-vdW": 5.53, "RPBE": 7.01, "range": "1.48 eV, 24% of their mean size (0.62 eV without RPBE)", "signs": "agree"}, "in_rev-vdW-DF2": {"bonded": "C to 1 Co and 1 Si; C to 1 Co; C to 1 Si", "bonds_to_the_slab_Å": {"C1–Si(s)": [1.91], "C1–Co(s)": [2.05], "C2–Co(s)": [2.35], "C8–Si(s)": [2.06]}, "own_bonds_Å": {"C1–C2": 1.42, "C2–H3": 1.09, "C2–C4": 1.44, "C4–H5": 1.09, "C4–C6": 1.37, "C6–H7": 1.09, "C1–C8": 1.51, "C6–C8": 1.47, "C8–H9": 1.1}, "bader_charge_e": -1.21, "bader_charges_e": {"C1": -0.77, "C2": -0.09, "H3": 0.05, "C4": -0.03, "H5": 0.04, "C6": -0.04, "H7": 0.05, "C8": -0.47, "H9": 0.04}, "work_function_eV": {"clean": 5.09, "with_it": 4.7}, "d_band_centre_of_the_bonded_atoms_when_clean_eV": -1.17, "largest_move_of_a_slab_atom_Å": 0.25, "wavenumbers_cm-1": "89 112 206 227 261 350 563 601 727 792 809 811 877 898 975 998 1039 1087 1163 1194 1327 1349 1493 2951 3104 3114 3132", "poses_and_their_eV_above_it_on_the_structures_mesh": [["C to 1 Co and 1 Si; C to 1 Co; C to 1 Si", 0.0], ["C to 1 Co and 1 Si; C to 1 Si; C to 1 Co", 0.0], ["C to 1 Co and 1 Si; C to 1 Co; C to 1 Si (×3)", 0.13]], "structure_Å": "C1 0.00 0.00 1.44; C2 1.03 0.43 2.31; H3 1.97 -0.09 2.47; C4 0.55 1.48 3.17; H5 1.14 1.97 3.94; C6 -0.75 1.76 2.85; H7 -1.39 2.51 3.31; C8 -1.15 0.95 1.70; H9 -2.17 0.53 1.70; Co(s) 1.16 0.93 0.02; Si(s) 0.30 -1.37 0.14; Si(s) -0.92 2.16 0.05"}, "run_times": ["a search for a fragment's poses with the learned potential PET-MAD (99 atoms): 992 s on 16 vCPUs (AMD EPYC).", "relaxations with a learned potential, and not DFT (99 atoms): 28 s on one shared H100.", "rev-vdW-DF2 relaxation of a slab, 6 runs (90 to 99 atoms): 25 to 182 s each on 16 vCPUs (AMD EPYC, Intel Xeon).", "rev-vdW-DF2 single point on a slab, with a search for lower electronic states, 3 runs (90 to 99 atoms): 59 to 470 s each on 16 vCPUs (AMD EPYC, Intel Xeon).", "r²SCAN+rVV10 single point on a slab, with a search for lower electronic states, 2 runs (90 to 99 atoms): 132 to 311 s each on 16 vCPUs (AMD EPYC, Intel Xeon).", "optB88-vdW single point on a slab, with a search for lower electronic states, 2 runs (90 to 99 atoms): 46 to 154 s each on 16 vCPUs (AMD EPYC, Intel Xeon).", "RPBE single point on a slab, with a search for lower electronic states, 2 runs (90 to 99 atoms): 38 to 79 s each on 16 vCPUs (AMD EPYC, Intel Xeon).", "rev-vdW-DF2 force constants of an adsorbate by finite differences in the DFT code, 2 runs (99 atoms): 505 to 575 s each on 16 vCPUs (AMD EPYC)."]}